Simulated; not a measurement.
{"formula": "CsCuAm2Se4", "space_group": "Cmcm", "property": "Bader charges", "method": {"name": "r²SCAN+rVV10, with Bader's analysis of the density", "program": "our DFT code", "known_error": "In our tests on over 100 crystals, our DFT code's and VASP's mean charges of an element differed by 0.01 e in the median, and by about 0.3 e at most, in perchlorates, where our DFT code's match a calculation with all the electrons."}, "notes": ["Sites are numbered by element in the order of the structure's list, and are given only where an element's atoms differ by 0.05 e or more.", "A Bader charge is not an oxidation state: in a salt it's usually smaller, and in an alloy it also counts how the atoms share the space.", "Our own script averages the atoms' charges, and gives any maximum of the density on a bond between two like atoms of a non-metal or metalloid to those atoms.", "Electrons between the atoms, as in an electride, count as an atom's unless the density has a maximum there.", "The values leave out spin–orbit coupling.", "The remaining notes are on the crystal's structure and ground state.", "Nearly all the compounds of Am from which the hull is built are copies of like elements' compounds, so a missing competing phase is likelier than usual.", "A partly filled 5f shell has several states in r²SCAN, and a calculation can end in one that is up to 0.1 eV per atom above the lowest, with another gap and another ranking of the magnetic orders. In our tests against measurement, r²SCAN bound trivalent americium too weakly, by about 0.8 eV for each Am atom, and tetravalent by 0.4. So it can make americium divalent where it really isn't.", "The ground state's moments on americium are the spins alone, without the orbital moments that spin–orbit coupling brings. In trivalent americium, the usual kind, the orbital moment cancels the spin, so americium may really have no moment.", "r²SCAN puts the filled 5f levels of americium too high and the empty ones too low, which can close a gap, and then makes its magnetic order unreliable.", "r²SCAN+rVV10 can give a metal moments that are too large, or that the real one lacks, and can choose the wrong order."], "caution": "The crystal's structure or ground state is in some doubt; see the notes after the results.", "values": {"mean_charges_e": {"Cs": 0.77, "Cu": 0.4, "Am": 1.59, "Se": -1.09}, "charges_of_unlike_sites_e": {"Se1": -1.23, "Se2": -0.98, "Se3": -1.07}, "mean_basin_volumes_Å3": {"Cs": 34.6, "Cu": 14.5, "Am": 21.7, "Se": 32.9}}, "structure": {"cell": {"a": 4.204, "b": 14.736, "c": 14.471}, "sites": [["Cs", "4c", 0, 0.1041, 0.25], ["Cu", "4c", 0, 0.8325, 0.25], ["Am", "8f", 0, 0.3664, 0.0577], ["Se", "4a", 0, 0, 0], ["Se", "4c", 0, 0.4175, 0.25], ["Se", "8f", 0, 0.2584, 0.6105]], "relaxed_in": "r²SCAN+rVV10", "starting_structure": "a guess, made by putting other elements into another crystal's structure, with its cell estimated from like compounds, by learned potentials and a fit to DFT's volumes"}, "ground_state": {"method": "r²SCAN+rVV10", "program": "our DFT code", "energy_above_hull_meV_per_atom": 0, "magnetic_order": "ferromagnetic"}, "notes_on_the_results": {"notes": ["The remaining notes are on the crystal's structure and ground state.", "Spin–orbit coupling takes the ground state's density of states at the Fermi level from 0.62 to 0.86 per eV per atom. So large a change may come from a sharp peak, and is then unreliable."]}, "run_times": {"this_property": ["Our DFT code, r²SCAN+rVV10 single point with Bader charges (16 atoms, 192 k-points, spin-polarised): 2.5 min on 16 vCPUs (Intel Xeon)."]}}